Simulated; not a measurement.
{"formula": "Cs2Mg(SeO3)2", "space_group": "R-3m", "property": "Bader charges", "method": {"name": "r²SCAN, with Bader's analysis of the density", "program": "our DFT code", "known_error": "In our tests on over 100 crystals, our DFT code's and VASP's mean charges of an element differed by 0.01 e in the median, and by about 0.3 e at most, in perchlorates, where our DFT code's match a calculation with all the electrons."}, "notes": ["A Bader charge is not an oxidation state: in a salt it's usually smaller, and in an alloy it also counts how the atoms share the space.", "Our own script averages the atoms' charges, and gives any maximum of the density on a bond between two like atoms of a non-metal or metalloid to those atoms.", "The remaining notes are on the crystal's structure and ground state.", "The gap in r²SCAN is typically 20 to 30% too narrow, by our tests."], "values": {"mean_charges_e": {"Cs": 0.87, "Mg": 1.78, "Se": 1.97, "O": -1.24}, "mean_basin_volumes_Å3": {"Cs": 31.5, "Mg": 5.0, "Se": 13.8, "O": 16.0}}, "structure": {"cell": {"a": 5.641, "c": 21.079}, "sites": [["Cs", "6c", 0, 0, 0.2006], ["Mg", "3a", 0, 0, 0], ["Se", "6c", 0, 0, 0.363], ["O", "18h", 0.1587, 0.8413, 0.6033]], "relaxed_in": "r²SCAN", "starting_structure": "a calculated one, made by putting other elements into a structure from the Materials Project or the Crystallography Open Database and relaxing it with the learned potential PET-OMat"}, "ground_state": {"method": "r²SCAN", "program": "our DFT code", "energy_above_hull_meV_per_atom": 0, "magnetic_order": "none"}, "run_times": {"this_property": ["Our DFT code, r²SCAN single point with Bader charges (11 atoms, 196 k-points): 6 s on 4 vCPUs (AMD EPYC)."]}}